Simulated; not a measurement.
{"molecule": "TeO2Br2", "what": "The cross section and rate for the ionisation of dibromodioxotellurium by electrons, with its polarisability, in the gas", "formula": "Br2O2Te", "about": "Each species is calculated as one molecule in vacuum, in its lowest form found. Molecules are chosen to fill series, and some have never been made.", "series": ["The ions of MO2Br2, in the gas", "The ions of TeO2X2, in the gas", "The ions of TeOₙBr2, in the gas", "The ions of TeO2Brₙ, in the gas"], "method": {"structure": "The lowest form found of the neutral, a singlet, from starts that the learned potential OrbMol-v2 proposed. It was relaxed in ωB97X-D3(BJ), in PySCF.", "cross_section": "The binary-encounter-Bethe (BEB) model of Kim and Rudd (Phys. Rev. A 50, 3954), a formula with no fitted constant, on the binding and kinetic energies of Hartree–Fock orbitals from PySCF 2.15.1. Those are in def2-TZVP. The level with the largest share (53%) of the orbital that ωB97X-D3(BJ)'s ion lacks is moved to ωB97M-V's vertical ionisation energy, as is any that lies above that, and the others keep Hartree–Fock's energies, which are often too deep. The rates depend strongly on those levels, so they're rougher than the peak. It's the total over all the ions that a collision gives, but leaves out excitation followed by autoionisation. Orbitals of like energies are listed together. Atoms beyond Ne have that basis uncontracted, and SBKJC core potentials, after Huo and Kim (Chem. Phys. Lett. 319, 576). Ionisation from those cores is left out.", "on_G₀W₀'s_levels": "The same sum, on ωB97X-D3(BJ)'s orbitals in that basis, with their binding energies from PySCF's G₀W₀ (density-fitted, by analytic continuation), and with no level moved. Each estimates a band of the photoelectron spectrum, without spin–orbit coupling, though beyond about 20 eV a real band often breaks up into satellites. Levels that DFT puts deeper than 40 eV only keep DFT's energies, and are marked so. A level's make-up is Löwdin's, in the free atoms' orbitals.", "dipole_and_polarisability": "ωB97M-V without its VV10 term, in PySCF, with all electrons in x2c-TZVPPall and diffuse functions. The polarisability is the electronic part alone, from the dipole in small static fields."}, "checks_against_measurements": ["On 13 measured peak cross sections of main-group molecules (etchants, CO2 and halides of Si, Ga, Ge and Sn), BEB on Hartree–Fock's levels is off by a mean of 1.54 Å² (20.6%), and it misses the limits that were set beforehand (20% in values, 50% in their differences, and 85% of those with the right sign). Its mean signed error is -9.8%, and its largest is 3.71 Å². Its differences between related molecules are 38% off, and 10 of the 11 that are clearly not zero have the right sign. On those 13, BEB on G₀W₀'s levels is off by 22.7%, and misses the limits too. On 7 more (alcohols, oxides of nitrogen and C2H2), which are too few to judge, the two are off by 12.5% and 20.6%, or 16.1% and 19.5% with a rough value for SiMe4.", "The rates, and the cross sections away from the peak, aren't checked.", "On 240 measured photoelectron bands up to 20 eV, of 50 small closed-shell molecules with no metal (matched in order), G₀W₀ is off by a mean of 0.24 eV (1.6%) and at most 1.0 eV, which passes the limit of 3% that was set beforehand. On 58 measured first bands of closed shells, many with heavy atoms, G₀W₀ is off by a mean of 0.15 eV (1.3%) and at most 0.5 eV, which passes the limit of 3% that was set beforehand. Radicals' aren't checked.", "On 16 measured polarisabilities (of hydrides, halides, three metallocenes and OsO4), ωB97M-V is off by a mean of 0.31 Å³ (3.6%), which passes the limit of 6% that was set beforehand, as do its trends. It had no case like this one, so this counts as unchecked."], "vertical_ionisation_energy_eV": {"ωB97M-V": 11.32, "PBE0-D3(BJ)": 11.13, "r²SCAN-D4": 10.92, "B2GP-PLYP-D3(BJ)": 11.47, "CCSD(T)": 11.44}, "Hartree–Fock_orbitals_[binding_eV,kinetic_eV,electrons]": [[12.7, 20.0, 2], [12.9, 27.3, 4], [13.2, 37.0, 2], [13.2, 42.3, 2], [13.6, 58.0, 2, "moved to the ionisation energy"], [13.8, 31.2, 2], [14.0, 49.1, 2], [15.8, 45.0, 2], [16.5, 37.1, 2], [16.8, 27.1, 2], [22.1, 32.2, 2], [29.6, 13.4, 2], [30.3, 16.1, 2], [35.0, 74.3, 2], [36.4, 61.0, 2], [560.1, 794.7, 4]], "BEB_cross_section_Å²": {"12 eV": 0.0448, "15 eV": 1.12, "20 eV": 4.05, "30 eV": 8.21, "50 eV": 11.8, "70 eV": 12.7, "100 eV": 12.5, "200 eV": 10.0, "500 eV": 5.92, "1000 eV": 3.59}, "its_peak": {"eV": 78, "Å²": 12.7}, "BEB_rate_coefficient_for_Maxwellian_electrons_m³_per_s": {"kT = 2 eV": {"value": 1.4e-16, "with_the_methods'_highest_and_lowest_ionisation_energies": [1.4e-16, 1.5e-16]}, "kT = 3 eV": {"value": 1.6e-15, "with_the_methods'_highest_and_lowest_ionisation_energies": [1.6e-15, 1.7e-15]}, "kT = 5 eV": {"value": 1.3e-14, "with_the_methods'_highest_and_lowest_ionisation_energies": [1.3e-14, 1.4e-14]}, "kT = 10 eV": {"value": 8e-14, "with_the_methods'_highest_and_lowest_ionisation_energies": [8e-14, 8.1e-14]}}, "on_G₀W₀'s_levels": {"G₀W₀_levels_[binding_eV,kinetic_eV,electrons,make-up]": [[11.6, 47.1, 2, "64% O 2p, 35% Br 4p"], [11.6, 55.6, 2, "82% O 2p"], [11.8, 34.3, 2, "65% Br 4p, 34% O 2p"], [11.9, 50.1, 2, "74% O 2p, 24% Br 4p"], [12.1, 31.6, 2, "69% Br 4p, 29% O 2p"], [12.4, 32.0, 4, "64% Br 4p, 34% O 2p"], [12.7, 21.5, 2, "88% Br 4p"], [14.4, 46.8, 2, "59% O 2p"], [15.0, 36.3, 2, "42% O 2p, 24% Br 4p"], [15.5, 22.5, 2, "42% Br 4p, 33% Te 5p"], [19.9, 35.1, 2, "31% Te 5s, 20% O 2s"], [25.6, 13.6, 2, "91% Br 4s"], [26.1, 19.5, 2, "76% Br 4s"], [29.2, 74.9, 2, "79% O 2s"], [30.7, 54.5, 2, "60% O 2s, 28% Te 5s"], [523.6, 793.9, 4, "100% O 1s", "DFT's"]], "BEB_cross_section_Å²": {"12 eV": 0.0791, "15 eV": 1.87, "20 eV": 5.32, "30 eV": 9.96, "50 eV": 13.8, "70 eV": 14.6, "100 eV": 14.2, "200 eV": 11.3, "500 eV": 6.61, "1000 eV": 3.99}, "its_peak": {"eV": 74, "Å²": 14.6}, "BEB_rate_coefficient_for_Maxwellian_electrons_m³_per_s": {"kT = 2 eV": 2.4e-16, "kT = 3 eV": 2.4e-15, "kT = 5 eV": 1.8e-14, "kT = 10 eV": 9.9e-14}, "agreement": "Its first level, at 11.58 eV, is 2% above ωB97M-V's vertical ionisation energy without its spin–orbit shift. Its peak is 15% above that on Hartree–Fock's levels, and its rate at kT = 3 eV is 48% above theirs."}, "in_ωB97M-V": {"dipole_moment_D": 3.12, "mean_polarisability_Å³": 13.5}, "atoms_in_ωB97X-D3(BJ)_Å": "Te 0.000 0.000 0.000; O 1.162 -1.122 -0.708; O 0.353 1.713 0.227; Br -0.721 -0.911 2.135; Br -2.080 -0.181 -1.244", "run_times": ["ωB97X-D3(BJ) relaxations of a neutral species, with its vibrations, and its single points in four functionals and with spin–orbit coupling, and its ions at that structure, its Hartree–Fock orbitals and its dipole in small fields, in PySCF (5 atoms): 718 s on 8 vCPUs (AMD EPYC).", "ωB97X-D3(BJ) single points of a neutral and its cation, with the neutral's Hartree–Fock orbitals and G0W0 levels, in PySCF (5 atoms): 141 s on 4 vCPUs (AMD EPYC)."]}